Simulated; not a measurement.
{"formula": "Ca5(BO3)3F", "space_group": "Cm", "property": "point defect", "of": {"defect": "Si on B's site", "site": ["B", "4b", 0.4194, 0.304, 0.0495]}, "method": {"name": "HSE06 supercell at one k-point, with the atoms held where r²SCAN left them after a search in PBEsol, and corrected for its size", "program": "VASP 6.6.1, with our DFT code for the band gap and the permittivities, and pydefect 0.10.1 for the correction"}, "notes": ["Charges from +1 to −1 were calculated, in a supercell of 72 atoms whose images lie 9.7 Å apart. There, at one mean-value k-point, away from Γ, VASP relaxed nine defect structures with PBEsol, and then, with r²SCAN, the best at each charge that the defect held. A relaxation stops, often at its first step in the second functional, once it is predicted to gain under 4 meV more in the first or 8 meV in the second, and that gain is counted. One that runs out of steps may have up to 50 meV left. The size correction (after Kumagai and Oba) uses a static permittivity of 7.2 to 14.9 by axis. Of two sites it is on the one that is lowest at a charge of +1, by 1.61 eV in PBEsol. Its other charges were started only there, and on another site its levels may differ.", "Only the nearest neighbours are listed, so longer bonds may be left out.", "The remaining notes are on the crystal's structure and ground state.", "The gap in r²SCAN is typically 20 to 30% too narrow, by our tests."], "caution": "Some of these results are doubtful; see the notes after them.", "structure": {"cell": {"a": 8.122, "b": 16.041, "c": 3.534, "beta": 100.77}, "sites": [["Ca", "2a", 0, 0, 0], ["Ca", "4b", 0.112, 0.3824, 0.2933], ["Ca", "4b", 0.235, 0.1783, 0.6357], ["B", "2a", 0.3542, 0, 0.6758], ["B", "4b", 0.4194, 0.304, 0.0495], ["O", "2a", 0.1822, 0, 0.5869], ["O", "4b", 0.0569, 0.1453, 0.06], ["O", "4b", 0.2639, 0.3272, 0.8476], ["O", "4b", 0.4321, 0.2282, 0.2368], ["O", "4b", 0.4413, 0.0742, 0.7212], ["F", "2a", 0.7952, 0, 0.3928]], "relaxed_in": "r²SCAN", "starting_structure": "a measured one from the Crystallography Open Database"}, "values": {"host_band_gap_eV": 6.04, "stable_charges": [1, -1], "transition_levels": [{"charges": "+1/-1", "above_valence_band_eV": 4.82, "below_conduction_band_eV": 1.22}]}, "ground_state": {"method": "r²SCAN", "program": "our DFT code", "energy_above_hull_meV_per_atom": 4, "magnetic_order": "none"}, "notes_on_the_results": {"notes": ["VASP then ran HSE06 on three of the defect's structures and on the perfect cell, with the atoms held. Those are the states that were stable in r²SCAN or might become so, and the hybrid hasn't tested any other charge. The valence-band top is the perfect cell's highest level, moved by r²SCAN's step from its k-point to the true top, and the gap of 6.0 eV is HSE06's by our DFT code.", "As the Fermi level rises through the gap, the defect's charge goes from +1 to −1. (+1/−1) lies 4.82 eV above the valence-band top and 1.22 eV below the conduction-band bottom. It takes more than one electron at once (negative U), and there the charge 0 lies 0.46 eV higher.", "Counting from the valence-band top, the study from r²SCAN's energies, in the same gap, has (+1/−1) at 4.74 eV.", "At a charge of +1, it has 4 O at 1.60 to 1.72 Å, where B had 3 O at 1.38 Å, and lies 0.5 Å off the site, and one O atom has moved 0.9 Å towards the defect's site. At a charge of −1, it has 3 O at 1.66 to 1.68 Å, where B had 3 O at 1.38 Å, and lies 0.5 Å off the site, and one O atom has moved 0.8 Å off its site.", "HSE06 often makes so wide a gap too narrow, by a few tenths of an eV or, in the widest, by over 2 eV, so levels may lie further from one edge or both than is given, and one just inside the true gap may be missed."], "on_the_method": {"known_error": "Twenty donors' levels were 0.13 eV from measured ones on average, but the eight deeper than 0.1 eV were 0.3 off and the worst 1.2."}}, "run_times": {"this_property": ["Our DFT code, r²SCAN single point (18 atoms, 48 k-points): 20 s on 4 vCPUs (Intel Xeon).", "Our DFT code, HSE06 single point with band energies (18 atoms, 24 k-points, bands at 1 k-point): 33 s on 16 vCPUs (AMD EPYC).", "Our DFT code, r²SCAN single point with band energies (18 atoms, 81 k-points, bands at 4 k-points): 35 s on 4 vCPUs (Intel Xeon).", "Our DFT code, r²SCAN DFPT Γ-point phonons, permittivity and Born charges with their ground state (18 atoms, 48 k-points, further k-points of its own for the field's response): 5 s on one H100 GPU.", "pydefect, finite-size charge corrections, 10 runs: 2 to 3 s each on 4 vCPUs, summing to 22 s.", "Its runs, timed or not, include those on the perfect crystal, and the semilocal search for the defect's structures."]}}